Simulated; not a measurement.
{"formula": "Rb3KNp2Se6", "space_group": "C2/m", "property": "relaxed structure and formation energy", "method": {"name": "r²SCAN+rVV10", "program": "dft", "known_error": "On compounds of Pa to Cm in our tests, with or without rVV10, it missed over 50 measured formation enthalpies by 0.07 to 0.08 eV per atom and 147 volumes by 2.2% on average."}, "notes": ["A learned potential took the relaxation's first steps, and DFT finished it. No distortion of lower symmetry was looked for, except any that an order of spins or orbitals brings, so the crystal may be unstable against one.", "The values with spin–orbit coupling rest on a further run, with no atom moved and the spins started along c. All the others leave it out. With Pa to Cm we haven't tested the coupling's effect on the formation energy against measurement, and it can differ much between functionals and between programs.", "The hull is built from a list of measured and predicted phases of these elements, in the same method. Most of those were relaxed by a learned potential and then loosely by DFT, which in a few left the potential's cell as it was.", "In our tests the cohesive energies of Th to Cm missed by up to 1 eV per atom.", "A label such as Rb1 counts that element's sites, in the structure's order.", "The formation energy is relative to bcc Rb, bcc K, α-Np and trigonal Se.", "Our list of phases has no other structure of this formula, so none was compared.", "A partly filled 5f shell has several states in r²SCAN, and a calculation can end in one that is up to 0.1 eV per atom above the lowest, with another gap and another ranking of the magnetic orders.", "The moments on neptunium are the spins alone, without the orbital moment, which opposes the spin and is usually as large or larger. The real moments on neptunium, and their order, may be quite different, or they may vanish.", "Neptunium has no stable isotope, so this crystal is radioactive.", "With spin–orbit coupling a gap in r²SCAN+rVV10 is usually too narrow, so it needn't be nearer the real one than the gap without.", "r²SCAN+rVV10 can choose the wrong magnetic order, or give one to a crystal that really has none."], "caution": "Some of these results are doubtful; see the notes after them.", "values": {"formation_energy_eV_per_atom": -1.575, "energy_above_hull_meV_per_atom": 37, "cohesive_energy_eV_per_atom": 4.03, "band_gap_eV": 0.93, "gap_is_direct": false, "least_direct_gap_eV": 1.03, "density_g_per_cm3": 5.29, "volume_Å3_per_atom": 32.51, "magnetic_order": "antiferromagnetic", "kind_of_order_is_decided_in_this_method": false, "net_moment_μB_per_formula_unit": 0.0, "formation_energy_with_spin_orbit_eV_per_atom": -1.57, "band_gap_with_spin_orbit_eV": 0.8, "dimensions_of_bonding": 3, "is_polar": false, "nearest_neighbours_Å": {"Np–Se": 2.68, "K–Se": 3.2, "Rb–Se": 3.29}, "neighbours": {"Rb1": "6 Se (4 at 3.29 and 2 at 3.50 Å) [RbSe₆ octahedron, angles 74 to 106°]", "Rb2": "6 Se at 3.39 to 3.60 Å [RbSe₆ octahedron, angles 73 to 104°]", "K": "6 Se (4 at 3.20 and 2 at 3.32 Å) [KSe₆ octahedron, angles 76 to 104°]", "Np": "6 Se at 2.68 to 2.94 Å [NpSe₆ octahedron, angles 81 to 97°]", "Se1": "2 Np at 2.86 Å (97° apart), 1 K at 3.32 Å and 3 Rb (1 at 3.39 and 2 at 3.51 Å)", "Se2": "3 Np (1 at 2.92 and 2 at 2.94 Å) and 3 Rb (1 at 3.50 and 2 at 3.60 Å)", "Se3": "1 Np at 2.68 Å, 2 K at 3.20 Å and 3 Rb (2 at 3.29 and 1 at 3.49 Å)"}, "lowest_mixture_of_other_formulas": [{"formula": "Rb2NpSe3", "space_group": "C2/m", "share_of_atoms": 0.75, "formation_energy_eV_per_atom": -1.604, "structure_is_from": "Alexandria"}, {"formula": "K2NpSe3", "space_group": "C2/m", "share_of_atoms": 0.25, "formation_energy_eV_per_atom": -1.635, "structure_is_from": "Alexandria"}], "energy_above_that_mixture_meV_per_atom": 37}, "structure": {"cell": {"a": 19.929, "b": 4.303, "c": 9.469, "beta": 106.08}, "sites": [["Rb", "2a", 0, 0, 0], ["Rb", "4i", 0.3461, 0, 0.6675], ["K", "2c", 0, 0, 0.5], ["Np", "4i", 0.3319, 0, 0.1689], ["Se", "4i", 0.1725, 0, 0.6343], ["Se", "4i", 0.1804, 0, 0.0477], ["Se", "4i", 0.4717, 0, 0.2403]], "relaxed_in": "r²SCAN+rVV10", "before_relaxation": {"source": "a calculated one from the Alexandria database", "space_group": "C2/m", "cell": {"a": 20.212, "b": 4.336, "c": 9.592, "beta": 106.94}, "sites": [["Rb", "2a", 0, 0, 0], ["Rb", "4i", 0.3451, 0, 0.6633], ["K", "2c", 0, 0, 0.5], ["Np", "4i", 0.33, 0, 0.1637], ["Se", "4i", 0.1738, 0, 0.6429], ["Se", "4i", 0.1805, 0, 0.0469], ["Se", "4i", 0.4694, 0, 0.2367]]}}, "notes_on_the_results": {"notes": ["The lowest orders lie so close that the rougher and the final runs rank them differently, so the kind of order isn't decided.", "Through its 6 Se, Np shares edges with 4 Np. That count leaves out Rb and K.", "Against the structure on which the magnetic orders were first compared, the lowest one's relaxation strains the crystal by up to 1.9%.", "The band gap is indirect, from Γ to a point near k = (0.61, 0.37, −0.29). The least direct gap lies at a point near k = (1.08, 0.31, −0.42). r²SCAN puts the filled 5f levels of neptunium too high and the empty ones too low, so the real gap may be much wider than r²SCAN's. Here k is in the reciprocal axes of the conventional cell."]}, "run_times": {"relaxation_and_ground_state": ["The learned potential PET-OMat, first guess at the structure, which DFT may not use (12 atoms): 13 s on 4 vCPUs (AMD EPYC).", "r²SCAN+rVV10 single point (12 atoms, 24 k-points, spin-polarised): 3.9 min on 4 vCPUs (Intel Xeon).", "r²SCAN+rVV10 single point, 17 runs (spin-polarised): from 67 s (24 atoms, 54 k-points, light settings) to 6.0 min (12 atoms, 288 k-points) on 16 vCPUs, summing to 42 min.", "r²SCAN+rVV10 relaxation, 2 runs (12 atoms, spin-polarised): 4.7 min (108 k-points, 6 steps) and 8.5 min (60 k-points, 7 steps) on 16 vCPUs (Intel Xeon).", "r²SCAN+rVV10 single point with band energies, 3 runs (12 atoms, spin-polarised): from 85 s (36 k-points, bands at 14 k-points) to 7.1 min (288 k-points, bands at 131 k-points) on 16 vCPUs (Intel Xeon), summing to 14 min.", "r²SCAN+rVV10+SOC single point with band energies, 2 runs (12 atoms, 36 k-points): 10 min (bands at 14 k-points) and 63 min (with a search for the band edges over many further k-points) on 16 vCPUs (Intel Xeon).", "Together these used 38 vCPU-hours."]}}